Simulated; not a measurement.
{"property": "XPS core-level shifts at a defect", "host": "crystalline InGaZnO₄, with Ga and Zn ordered in rows", "formula": "InGaZnO4", "space_group": "P2/m", "defect": "Sn on a site of In next to Zn on a site of Ga", "symbol": "Sn_In–Zn_Ga(0)", "charge": 0, "series": ["Core-level shifts of Sn in crystalline InGaZnO₄, with Ga and Zn ordered in rows", "Core-level shifts of the host's atoms around a guest on a site of In next to Zn on a site of Ga in crystalline InGaZnO₄, with Ga and Zn ordered in rows"], "method": "Every value is calculated by DFT, and not measured, in the plane-wave PAW program VASP 6.6.1. The cell has 168 sites, on a lattice from r²SCAN in our DFT code, with one mean-value k-point, a cutoff of 410 eV, a finer grid for the density than usual and the PAW files Ga_d_GW, In_d, O, Sn_d and Zn. The start is the lowest state of this charge in an earlier search of many sites, shapes and spins, in r²SCAN and HSE06. Its relaxation is in the meta-GGA r²SCAN, as a closed shell. That state's bonds, charges and core levels are used to choose at most three atoms, within 5.5 Å of the defect. On that structure, r²SCAN, the screened hybrid HSE06 and the GGA PBEsol give each one's binding energy as the difference of two total energies (ΔSCF), without and with a whole core hole. Its electron leaves the cell, the valence electrons relax, and the atoms and the other core electrons are held. The hole has no spin, and there is no spin–orbit coupling. Such an energy holds a constant of the PAW file, so only its shift is given, from a reference in the same supercell. Our own code aligns each cell with the perfect one by its far atoms' core levels, and takes out the potential of a charged defect's images, as Kumagai and Oba's point charges (Phys. Rev. B 89, 195205) in the crystal's calculated static permittivity. Bader charges are from critic2, with the smooth valence density summed in the whole density's basins, so they can differ from all-electron ones. The warm-ups start from neutral atoms' density, which in a charged cell draws a harmless warning from VASP's mixer (BRMIX).", "definitions": "A positive shift is to a higher binding energy. It's that between two peaks of one sample, with one Fermi level, in the limit of few defects. A defect that moves the Fermi level also moves all the peaks together, which isn't counted. A charged defect's own potential is counted, with no screening by free carriers or by a nearby defect of the other sign. The initial-state part is from the Kohn–Sham core level in the ground state, and the screening part is the rest, which is negative where the electrons screen the hole better than at the reference. The final state is the one that an SCF with a closed shell reached, and there are no satellites, widths or intensities. Few atoms lie beside a dilute defect, so a shift doesn't show that its peak could be seen. A small v is a vacancy.", "lab_check": "This method missed its lab check, whose mark was a mean miss of 25%. On 36 shifts of a host's atom with one or two known bonds changed, r²SCAN's mean miss was 0.63 eV, or 56% of the measured shifts' mean size (59% in HSE06 and 52% in PBEsol). Of the 34 that were measured at 0.3 eV or more, it gave 33 the right sign and 1 almost no shift, but it gave the smaller shift of Si–H in silicon the wrong sign. All are lines of O, C, Si, Ge or As, so no metal's line was checked, and none was measured at a lone defect in a bulk crystal. They are of the same bond at a surface, at an interface or in a film, where its strain, screening and charge differ. Our shift was too large in 13 of the 14 where our defect was charged (mostly O–H), and too small in 15 of the 22 where it was neutral. On 6 shifts between two forms of a guest, mostly in heavily doped or implanted samples, r²SCAN's mean miss was 2.55 eV (89%), with every sign right. Most of that miss is from two shifts in SiO₂ between forms of opposite charge, which it made about 2.5 times too large.", "known_error": "In our tests in r²SCAN, a cell about twice as large moved 35 shifts at 16 charged defects by a mean 0.02 eV (1.5% of their mean size) and at most 0.08, and 12 shifts at 6 neutral ones by a mean 0.04 eV (6%) and at most 0.15, at a deep defect in silicon. A cutoff of 600 eV with harder PAW files for the light elements moved 20 shifts by a mean 0.01 eV (0.7%). Like atoms' core levels in the perfect cells differ by up to 0.04 eV, and mostly by under 0.01, so a shift of under 0.1 eV means little. Searching 61 defects again, with three times the random moves, found a lower state at 7 of their 183 stable charges (4%).", "lines": [{"line": "Sn 3d", "atom": "Sn1", "which": "the defect's own Sn", "neighbours_in_r²SCAN": "6 O at 2.08 to 2.13 Å", "Bader_charge_in_r²SCAN_e": 2.48, "against": "the line of Sn_Ga(+1) in the same crystal", "shift_eV": {"r²SCAN": -0.59, "HSE06": -0.62, "PBEsol": -0.59}, "agreement_between_methods": "The three methods agree on the sign. They span 0.03 eV, or 5% of their mean size.", "parts_in_r²SCAN_eV": {"initial_state": -0.56, "screening": -0.03}, "alignment_and_images_included_in_r²SCAN_eV": -0.39, "reference_sites_in_r²SCAN": [{"neighbours": "5 O at 1.97 to 2.12 Å", "Bader_charge_e": 2.44}]}, {"line": "Zn 2p", "atom": "Zn2", "which": "part of the defect itself, on no site of Zn's own or sharing one", "neighbours_in_r²SCAN": "5 O at 1.97 to 2.29 Å", "Bader_charge_in_r²SCAN_e": 1.33, "against": "the line of Zn in the perfect crystal", "shift_eV": {"r²SCAN": -0.25, "HSE06": -0.27, "PBEsol": -0.24}, "agreement_between_methods": "The three methods agree on the sign. They span 0.03 eV, or 12% of their mean size.", "parts_in_r²SCAN_eV": {"initial_state": -0.26, "screening": 0.01}, "alignment_and_images_included_in_r²SCAN_eV": -0.03, "reference_sites_in_r²SCAN": [{"neighbours": "5 O at 1.97 to 2.34 Å", "Bader_charge_e": 1.33}]}, {"line": "O 1s", "atom": "O6", "which": "the O whose bonds the defect changes most, or one of several such, which is on or near a site of its own, 2.1 Å from the nearest part of the defect", "neighbours_in_r²SCAN": "1 Zn at 2.07 Å, 1 Sn at 2.09 Å and 2 In at 2.21 Å", "Bader_charge_in_r²SCAN_e": -1.29, "against": "the line of O on the same kind of site in the perfect crystal", "shift_eV": {"r²SCAN": 0.08, "HSE06": 0.09, "PBEsol": 0.08}, "shift_from_the_mean_line_of_all_its_sites_eV": {"r²SCAN": -0.02, "HSE06": -0.01, "PBEsol": -0.05}, "agreement_between_methods": "The three methods agree that it's within 0.1 eV of zero. They span 0.01 eV.", "parts_in_r²SCAN_eV": {"initial_state": 0.12, "screening": -0.04}, "alignment_and_images_included_in_r²SCAN_eV": -0.03, "reference_sites_in_r²SCAN": [{"share": 0.25, "neighbours": "2 Ga at 1.88 to 2.15 Å and 2 Zn at 1.97 to 1.98 Å", "Bader_charge_e": -1.3, "shift_from_the_mean_eV": 0.07}, {"share": 0.25, "neighbours": "2 Ga at 1.89 to 1.90 Å and 2 Zn at 1.99 to 2.34 Å", "Bader_charge_e": -1.3, "shift_from_the_mean_eV": 0.27}, {"share": 0.25, "neighbours": "1 Zn at 1.98 Å and 3 In at 2.15 to 2.17 Å", "Bader_charge_e": -1.28, "shift_from_the_mean_eV": -0.24}, {"is_this_atom's": true, "share": 0.25, "neighbours": "1 Ga at 1.94 Å and 3 In at 2.21 to 2.23 Å", "Bader_charge_e": -1.3, "shift_from_the_mean_eV": -0.1}]}], "structure_in_r²SCAN": {"shape": "One Sn lies on a 6-fold site of In, with 6 O at 2.08 to 2.13 Å. One Zn lies on a 5-fold site of Ga, with 5 O at 1.97 to 2.29 Å. Those two atoms are 3.64 Å apart. The site of In that holds Sn is of kind 1 of 2, which has 6 O at 2.17 to 2.23 Å in the perfect crystal.", "largest_force_eV_per_Å": 0.03, "nearest_and_most_shifted_atoms": {"columns": "atom, x, y and z (Å from the defect's middle), Bader charge (e), and initial-state shift (eV; Ga 2p, O 1s, Sn 3d and Zn 2p) from its own site in the perfect crystal, or for one of the defect's own atoms from its reference", "rows": ["Sn1 0.825 0.476 1.554 +2.48 -0.56", "Zn2 -0.825 -0.476 -1.553 +1.33 -0.26", "O3 0.852 0.493 -1.933 -1.29 -0.44", "O4 -2.511 0.540 -1.784 -1.29 -0.47", "O5 -0.794 -2.445 -1.794 -1.29 -0.45", "O6 -0.743 -0.430 0.510 -1.29 +0.12", "O7 0.862 2.298 0.543 -1.29 +0.41", "O8 2.423 -0.403 0.546 -1.28 +0.42", "O9 -0.753 1.393 2.561 -1.29 +0.37", "O10 0.830 -1.350 2.563 -1.29 +0.38", "O11 2.406 1.387 2.660 -1.30 +0.40", "O12 -0.799 -0.462 -3.842 -1.30 -0.58", "Ga13 0.805 0.469 -3.957 +1.93 -0.34", "Zn14 -2.507 0.465 -4.021 +1.34 -0.29", "Zn15 -0.852 -2.405 -4.025 +1.34 -0.29", "Ga16 0.817 -3.331 -1.539 +1.92 -0.17"]}, "references": {"Sn_Ga(+1)": "One Sn lies on a 5-fold site of Ga, with 5 O at 1.97 to 2.12 Å."}, "primitive_cell_Å": ["6.6346 0.0248 0.0275", "-1.6479 2.8543 0.0000", "1.6985 0.9806 8.6074"], "supercell_matrix": [[-2, -3, 1], [0, 3, -1], [-1, -3, -1]], "nearest_image_Å": 13.2}, "run_times": ["r²SCAN relaxation in VASP, with core levels and a triplet's single point, 2 runs (168 atoms): 2,686 to 3,264 s each on 16 vCPUs (AMD EPYC).", "r²SCAN relaxation of the perfect cell in VASP, with core levels (168 atoms): 1,183 s on 16 vCPUs (AMD EPYC).", "r²SCAN single point in VASP, and its Bader charges in critic2, 3 runs (168 atoms): 631 to 1,367 s each on 16 vCPUs (AMD EPYC).", "r²SCAN single points without a core hole and with each, in VASP, from a semilocal warm-up, 4 runs (168 atoms): 1,094 to 3,136 s each on 16 vCPUs (AMD EPYC).", "HSE06 single point without a core hole, in VASP, from a semilocal warm-up, 3 runs (168 atoms): 2,800 to 4,672 s each on 16 vCPUs (AMD EPYC, Intel Xeon).", "HSE06 single point with a core hole, in VASP, from a semilocal warm-up, 9 runs (168 atoms): 2,561 to 3,961 s each on 16 vCPUs (AMD EPYC, Intel Xeon).", "PBEsol single points without a core hole and with each, in VASP, from a semilocal warm-up, 4 runs (168 atoms): 537 to 3,202 s each on 16 vCPUs (AMD EPYC, Intel Xeon).", "PBEsol single point without a core hole, in VASP, from a semilocal warm-up (168 atoms): 293 s on 16 vCPUs (AMD EPYC)."]}